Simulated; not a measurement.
{"formula": "SrMg2Ni9", "space_group": "R-3m", "property": "electric field gradients and quadrupole couplings", "method": {"name": "r²SCAN", "program": "our DFT code", "known_error": "In our tests on 74 crystals, none a known magnet or with a U, 83 quadrupole couplings lay typically 10% from the measured ones, but small ones can be far off, and in four salts with nearly degenerate d orbitals Fe's Mössbauer splittings were mostly 1.6 to 3 times too large."}, "notes": ["The gradients are for atoms at rest. Vzz is the tensor's principal value of largest size. A coupling is the size of eQVzz/h, for the isotope's tabulated quadrupole moment Q (Stone, IAEA, INDC(NDS)-0833, 2021). A site's number counts its element's sites in the structure's order.", "The gradients are those of the magnetic state, whose order, uneven filling of the orbitals or slight distortion can give a site a gradient or an asymmetry that the structure's symmetry forbids. Where it makes a site's atoms differ, the largest is given. An NQR line leaves out the hyperfine field of that order, which would split it.", "The remaining notes are on the crystal's structure and ground state.", "r²SCAN can give a metal moments that are too large, or that the real one lacks, and can choose the wrong order."], "caution": "Some of these results are doubtful; see the notes after them.", "structure": {"cell": {"a": 4.884, "c": 23.397}, "sites": [["Sr", "3a", 0, 0, 0], ["Mg", "6c", 0, 0, 0.1444], ["Ni", "3b", 0, 0, 0.5], ["Ni", "6c", 0, 0, 0.3337], ["Ni", "18h", 0.1651, 0.8349, 0.2483]], "relaxed_in": "r²SCAN", "starting_structure": "a calculated one, made by putting other elements into a structure from the Materials Project or the Crystallography Open Database and relaxing it with the learned potential PET-OMat"}, "values": {"sites": {"Sr": {"Vzz_1e21_V_per_m2": 2.69, "asymmetry": 0.0, "isotope": "87Sr", "quadrupole_coupling_size_MHz": 19.9, "highest_NQR_line_MHz": 3.31}, "Mg": {"Vzz_1e21_V_per_m2": 0.14, "asymmetry": 0.0, "Vzz_axis": "along c", "isotope": "25Mg", "quadrupole_coupling_size_MHz": 0.698, "highest_NQR_line_MHz": 0.209}, "Ni1": {"Vzz_1e21_V_per_m2": null}, "Ni2": {"Vzz_1e21_V_per_m2": -0.37, "asymmetry": 0.0, "isotope": "61Ni", "quadrupole_coupling_size_MHz": 1.47, "highest_NQR_line_MHz": 0.734}, "Ni3": {"Vzz_1e21_V_per_m2": -1.33, "asymmetry": 0.49, "isotope": "61Ni", "quadrupole_coupling_size_MHz": 5.2, "highest_NQR_line_MHz": 2.7}}}, "ground_state": {"method": "r²SCAN", "program": "our DFT code", "energy_above_hull_meV_per_atom": 33, "magnetic_order": "ferromagnetic"}, "notes_on_the_results": {"notes": ["In 10²¹ V/m², Vzz comes out as −0.02 (asymmetry 0.00) at Ni1. That isn't given as a value, since it changes much with the k-points.", "The gradient at Ni2 and Ni3 is less sure than the known error says. In our repeats of gradients over 0.3 × 10²¹ V/m² that passed our other checks, our DFT code's and VASP's sizes differed by over a quarter at 17 of 48 sites of Ni and 12 of 44 of Ir, against 4% of all others.", "At Sr, Ni2 and Ni3, a coarser mesh of k-points may change the gradient by up to a quarter, or by 0.04 × 10²¹ V/m² where it is small."]}, "run_times": {"this_property": ["Our DFT code, r²SCAN single point with electric field gradients, 2 runs (12 atoms, spin-polarised): 21 s (500 k-points) and 56 s (1,323 k-points) on 16 vCPUs (AMD EPYC)."]}}